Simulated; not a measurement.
{"formula": "Hf3Fe2Si3", "space_group": "Cmcm", "property": "relaxed structure and formation energy", "method": {"name": "r²SCAN", "program": "dft", "known_error": "On magnetic metals in our tests, it missed measured formation enthalpies by 0.08 eV per atom and volumes by 2% on average. Its competing phases and elements may have used one too. Put on one zero, their energies agreed within 0.13 meV per atom in nine of ten, but about one magnetic run in fifty ended in another state."}, "notes": ["A learned potential took the relaxation's first steps, and DFT finished it. No distortion of lower symmetry was looked for, except any that an order of spins or orbitals brings, so the crystal may be unstable against one.", "The values with spin–orbit coupling rest on a further run, with no atom moved and the spins started along c. All the others leave it out.", "The hull is built from a list of measured and predicted phases of these elements, in the same method. Most of those were relaxed by a learned potential and then loosely by DFT, which in a few left the potential's cell as it was.", "In our tests the cohesive energies of 22 transition metals missed by 0.4 eV per atom on average, and a compound carries its elements' errors in proportion.", "The states at the Fermi level are averaged over about 0.1 eV.", "A label such as Hf1 counts that element's sites, in the structure's order.", "The formation energy is relative to hcp Hf, ferromagnetic bcc Fe and diamond Si.", "Our list of phases has no other structure of this formula, so none was compared.", "r²SCAN puts the magnetic metals Cr, Fe and Co too low in energy beside many of their compounds, so one that has been made can seem unstable, most of all where that element is among its competing phases. In our tests, the formation energies of CoSb, Co₂P, Zr₂Co, HfCo₂, FeGe, FeSi and Cr₃Si lay about 0.1 to 0.2 eV per atom above measured ones, but those of Pt's alloys with Cr or Fe (CrPt₃, FePt, FePt₃ and Fe₃Pt) lay about as far below.", "r²SCAN can give a metal moments that are too large, or that the real one lacks, and can choose the wrong order."], "caution": "Some of these results are doubtful; see the notes after them.", "structure": {"cell": {"a": 3.803, "b": 9.994, "c": 12.963}, "sites": [["Hf", "4c", 0, 0.1328, 0.25], ["Hf", "8f", 0, 0.4227, 0.116], ["Fe", "8f", 0, 0.2774, 0.5839], ["Si", "4c", 0, 0.8349, 0.25], ["Si", "8f", 0, 0.1097, 0.0422]], "relaxed_in": "r²SCAN", "before_relaxation": {"source": "a calculated one from the Materials Project", "space_group": "Cmcm", "cell": {"a": 3.854, "b": 9.912, "c": 12.857}, "sites": [["Hf", "4c", 0, 0.1368, 0.25], ["Hf", "8f", 0, 0.422, 0.1134], ["Fe", "8f", 0, 0.2803, 0.5815], ["Si", "4c", 0, 0.8364, 0.25], ["Si", "8f", 0, 0.1117, 0.0424]]}}, "values": {"formation_energy_eV_per_atom": -0.702, "energy_above_hull_meV_per_atom": 26, "cohesive_energy_eV_per_atom": 6.0, "band_gap_eV": 0.0, "states_at_fermi_level_per_eV_per_atom": 0.42, "unenhanced_sommerfeld_coefficient_mJ_per_K2_per_mol_of_atoms": 1.0, "density_g_per_cm3": 9.86, "volume_Å3_per_atom": 15.4, "magnetic_order": "antiferromagnetic", "kind_of_order_is_decided_in_this_method": true, "net_moment_μB_per_formula_unit": 0.0, "formation_energy_with_spin_orbit_eV_per_atom": -0.703, "band_gap_with_spin_orbit_eV": 0.0, "states_at_fermi_level_with_spin_orbit_per_eV_per_atom": 0.43, "dimensions_of_bonding": 3, "is_polar": false, "nearest_neighbours_Å": {"Fe–Si": 2.28, "Hf–Si": 2.7}, "neighbours": {"Hf1": "5 Si (2 at 2.70, 2 at 2.77 and 1 at 2.98 Å), 4 Fe at 3.01 Å and 6 Hf (4 at 3.32 and 2 at 3.38 Å)", "Hf2": "6 Si (2 at 2.72, 2 at 2.81 and 2 at 2.83 Å), 4 Fe (2 at 2.79, 1 at 2.97 and 1 at 3.03 Å) and 5 Hf (2 at 3.32, 2 at 3.38 and 1 at 3.47 Å) [1 more Si at 3.27 Å]", "Fe": "4 Si (2 at 2.28, 1 at 2.34 and 1 at 2.43 Å), 6 Hf at 2.79 to 3.03 Å and 2 Fe at 2.94 Å", "Si1": "2 Fe at 2.43 Å (125° apart) and 7 Hf (4 at 2.72, 2 at 2.77 and 1 at 2.98 Å)", "Si2": "3 Fe (2 at 2.28 and 1 at 2.34 Å), 1 Si at 2.45 Å and 5 Hf (1 at 2.70, 2 at 2.81 and 2 at 2.83 Å)"}, "lowest_mixture_of_other_formulas": [{"formula": "HfFeSi", "space_group": "Pnma", "share_of_atoms": 0.75, "formation_energy_eV_per_atom": -0.685, "structure_is_from": "our own calculations"}, {"formula": "HfSi", "space_group": "Pnma", "share_of_atoms": 0.25, "formation_energy_eV_per_atom": -0.857, "structure_is_from": "the Materials Project"}], "energy_above_that_mixture_meV_per_atom": 26}, "notes_on_the_results": {"notes": ["The relaxed crystal is itself among the listed phases, one from the Materials Project, and the Materials Project or the COD lists a sample in its space group.", "In its magnetic order, a distortion shifts atoms by up to 0.02 Å, which is averaged out in the structure that is given."]}, "run_times": {"relaxation_and_ground_state": ["r²SCAN single point, 2 runs (16 atoms): 25 s (192 k-points, light settings) and 30 s (40 k-points, spin-polarised) on 4 vCPUs (AMD EPYC).", "r²SCAN single point, 23 runs (spin-polarised): from 10 s (16 atoms, 192 k-points, light settings) to 2.4 min (32 atoms, 210 k-points) on 16 vCPUs (AMD EPYC), summing to 15 min.", "r²SCAN relaxation, 5 runs: from 15 s (16 atoms, 180 k-points, 8 steps) to 2.1 min (64 atoms, 54 k-points, spin-polarised, 6 steps) on 16 vCPUs (AMD EPYC), summing to 5.9 min.", "r²SCAN single point with band energies (32 atoms, 210 k-points, bands at 162 k-points, spin-polarised): 2.6 min on 16 vCPUs (AMD EPYC).", "r²SCAN single point with density of states (32 atoms, 40 k-points, 320-point k-mesh for the density of states, spin-polarised): 58 s on 16 vCPUs (AMD EPYC).", "r²SCAN+SOC single point with density of states (32 atoms, 40 k-points, 320-point k-mesh for the density of states): 40 min on 16 vCPUs (AMD EPYC).", "Together these used 17 vCPU-hours."]}}